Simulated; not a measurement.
{"formula": "Fe4S5", "space_group": "P4/n", "property": "band gap and magnetic moments under pressure", "method": {"name": "r²SCAN+rVV10, from cells of slightly less and more volume with the shape and atoms relaxed, at 0 K", "program": "dft", "known_error": "In our tests of r²SCAN on nine mostly stiff crystals without moments, the gap's dE/d ln V was on average 1.0 eV from the measured one and its dE/dP 7 meV per GPa, though a soft crystal's error per GPa can be many times that, and those tests say nothing of a magnet's slopes."}, "notes": ["Its molecules, chains or layers are only weakly bound to one another, so the modulus, and any slope per GPa, is rough.", "The remaining notes are on the crystal's structure and ground state.", "r²SCAN's large moments can open a gap in a chalcogenide or pnictide of Fe, Co or Ni that is really a metal, as FeSe is, though a real gap may also be over twice as wide.", "r²SCAN+rVV10 can choose the wrong magnetic order, or give one to a crystal that really has none."], "caution": "The crystal's structure or ground state is in some doubt; see the notes after the results.", "structure": {"origin_choice": 2, "cell": {"a": 8.296, "c": 5.254}, "sites": [["Fe", "8g", 0.0406, 0.1562, 0.0148], ["S", "2c", 0.25, 0.25, 0.7689], ["S", "8g", 0.0449, 0.6356, 0.7435]], "relaxed_in": "r²SCAN+rVV10", "starting_structure": "a calculated one from the Alexandria database"}, "values": {"gap_slope_with_pressure_meV_per_GPa": -71.8, "gap_slope_with_log_volume_eV": 1.62, "least_direct_gap_slope_with_log_volume_eV": 1.62, "log_moment_slope_with_log_volume": 0.25, "hydrostatic_bulk_modulus_GPa": 22.5}, "ground_state": {"method": "r²SCAN+rVV10", "program": "dft", "energy_above_hull_meV_per_atom": 7, "band_gap_eV": 0.93, "magnetic_order": "antiferromagnetic"}, "notes_on_the_results": {"notes": ["With 2% less and more volume (steps of 0.02 in ln V), and the shape and atoms relaxed, in the same magnetic order, the pressure changes by +0.49 and −0.41 GPa, which is a bulk modulus of 22.5 GPa. Each 1% of volume changes a by 0.15% and c by 0.70%.", "The r²SCAN+rVV10 gap changes by −34 meV when squeezed and by +31 meV when stretched, so dE/d ln V is 1.62 eV and dE/dP is −71.8 meV per GPa.", "The gap stays direct, so the least direct gap has nearly the same slope.", "The integral of the spin density's size, which is 1.54 μB per atom, changes by −0.53% when squeezed and by +0.49% when stretched, so d ln m/d ln V is 0.25.", "The remaining notes are on the crystal's structure and ground state.", "Only estimates put some other structures of this formula higher, so one may still be lower. They rest on stored DFT results in the DFT code's r²SCAN, shifted by a fit to the scale of the DFT code's r²SCAN+rVV10. Only the shift depends on structures that a learned potential relaxed.", "In its magnetic order, a distortion strains the crystal by up to 1.6% and shifts atoms by up to 0.05 Å, which is averaged out in the structure that is given."]}, "run_times": {"this_property": ["r²SCAN+rVV10 relaxation in a fixed cell, 7 runs (36 atoms, 60 k-points, spin-polarised): from 34 s (1 step) to 2.4 min (6 steps) on 16 vCPUs (AMD EPYC), summing to 10 min.", "r²SCAN+rVV10 single point with band energies, 3 runs (36 atoms, 60 k-points, bands at 52 k-points, spin-polarised): 62 to 74 s each on 16 vCPUs (AMD EPYC), summing to 3.3 min.", "Together these used 3.7 vCPU-hours."]}}